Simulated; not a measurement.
{"formula": "Ce8CoS17", "space_group": "C2/m", "property": "magnetic ground state among collinear orders", "method": {"name": "r²SCAN", "program": "dft", "known_error": "On compounds of Ce, Yb and the actinides in our tests, it told rightly whether a magnet has a net moment or is an antiferromagnet in 29 of 41, and gave moments to 30 of 43 that have no magnetic order. Its competing phases and elements may have used any of our builds. Put on one zero, their energies agreed within 0.13 meV per atom in nine of ten, but about one magnetic run in fifty ended in another state."}, "notes": ["The moments are spins alone, and a site's is that within a sphere whose radius is about 0.4 of its atom's shortest bond.", "A label such as Ce2 counts that element's sites, in the structure's order.", "r²SCAN leaves the 4f electron of trivalent Ce at the Fermi level, which can make an insulator a metal. A partly filled 4f shell has several states in r²SCAN, and a calculation can end in one that is up to 0.1 eV per atom above the lowest.", "Beside the open 4f shell of trivalent Ce, Eu or Yb, the gap in r²SCAN usually opens at the 4f levels, and was 4 to 8 times too narrow in our tests on five oxides.", "The moment on Ce is the spin alone, without the orbital moment, which opposes the spin and is usually larger."], "caution": "Some of these results are doubtful; see the notes after them.", "structure": {"cell": {"a": 13.33, "b": 8.47, "c": 10.475, "beta": 100.82}, "sites": [["Ce", "4i", 0.205, 0, 0.4527], ["Ce", "4i", 0.3187, 0, 0.9751], ["Ce", "8j", 0.0593, 0.2447, 0.7061], ["Co", "2a", 0, 0, 0], ["S", "2c", 0, 0, 0.5], ["S", "4i", 0.0527, 0, 0.2175], ["S", "4i", 0.2089, 0, 0.7179], ["S", "4i", 0.3011, 0, 0.2426], ["S", "4i", 0.48, 0, 0.8284], ["S", "8j", 0.1267, 0.3037, 0.4668], ["S", "8j", 0.127, 0.1826, 0.9743]], "relaxed_in": "r²SCAN", "starting_structure": "a guess, made by putting other elements into another crystal's structure, and relaxing or resizing it with learned potentials"}, "values": {"magnetic_order": "antiferromagnetic", "kind_of_order_is_decided_in_this_method": false, "net_moment_μB_per_formula_unit": 0.0, "site_moments_μB": {"Ce2": [0.57, -0.57]}, "list_of_orders": [{"order": "the ground state's order (spins opposed in half of the Ce2–Ce2 pairs at 4.68 Å, all at 4.76 Å and all at 10.47 Å)", "energy_meV_per_magnetic_atom": -2.8}, {"order": "spins opposed in half of the Ce2–Ce2 pairs at 4.68 Å, all at 4.76 Å and none at 10.47 Å", "energy_meV_per_magnetic_atom": -2.7}, {"order": "spins opposed in half of the Ce2–Ce2 pairs at 4.68 Å, none at 4.76 Å and all at 10.47 Å", "energy_meV_per_magnetic_atom": -2.3}, {"order": "parallel spins", "energy_meV_per_magnetic_atom": 0}, {"order": "spins opposed in all of the Ce2–Ce2 pairs at 4.68 Å, none at 4.76 Å and none at 10.47 Å", "energy_meV_per_magnetic_atom": 7.9}]}, "ground_state": {"method": "r²SCAN", "program": "dft", "energy_above_hull_meV_per_atom": 45}, "notes_on_the_results": {"notes": ["By their coarse meshes of k-points, the list's energies can be several meV off.", "The magnetic order is undecided, since the lowest states are too close to rank with confidence. One of them has a net moment of 1.0 μB per formula unit, and the values are for another. Spins are opposed in half of the Ce2–Ce2 pairs at 4.68 Å and in all at 4.76 Å. The spins form (111) layers 2.3 to 3.3 Å apart, two up and two down.", "This is the lowest state found from 19 collinear starts. The list's distances and energies, per magnetic atom, are from rougher runs with fewer k-points, on the structure relaxed from parallel spins. With the full k-points, and relaxed only where that promised a gain, this state lies 2.8 meV per magnetic atom below parallel spins. Relaxing this order promised next to no gain, so its structure is the one to which the parallel start relaxed. The list leaves out further states, from +0.1 up. The atoms that count as magnetic here are 1/4 of the Ce."]}}